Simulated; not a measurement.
{"material": "amorphous Si₅₉Mg₂₈Zr₈Y₅ oxynitride with 15% N", "family": "silicate glasses and oxynitrides", "design": {"base": "Si", "second": "Zr", "second_percent": 8, "third": "Mg", "third_percent": 28, "fourth": "Y", "fourth_percent": 5, "nitrogen": 15}, "nominal_atomic_percent": {"Mg": 10.87, "N": 9.18, "O": 52.01, "Si": 22.9, "Y": 1.94, "Zr": 3.1}, "method": "The learned potential PET-MAD-S 1.6 cooled 6 melts of about 101 atoms (starting temperature 3600 to 4300 K) at 79 to 95 K/ps, with its pressure corrected to DFT's, to 45% of their starting temperature, and then to 300 K in a few ps. r²SCAN+rVV10 then relaxed each glass's atoms and volume at 0 K. Springs kept the hot anions from pairing. So fast a quench leaves more disorder than a real glass has, and the composition may really crystallise or unmix. VASP then calculated the cells in r²SCAN+rVV10 at one k-point, without spin. A cell counts as relaxed if no force is over 0.15 eV/Å. A learned potential proposes how the ions follow a strain or a field, and directions in which it slides are pinned. That can leave one cell's modulus a fifth too high. The moduli are Voigt's averages, an upper bound. Neighbours are counted within 1.32 times the cation's usual distance to its three nearest anions, and their means are over the cations. The mean bond length averages each kind of bond's median. The formation energy is from the elements' crystals and molecules, whose runs had their own cutoff and k-meshes, with no correction. The electrons' responses are plain r²SCAN's. The spectrum is of independent electrons on a finer mesh, with the empty bands raised by HSE06's shift. Tauc's line is fitted where α is 30,000 to 200,000 per cm, and no gap is given where it ends well below the cells' lowest transitions. The index is at 633 nm, from ε∞ in a finite field, with that spectrum's dispersion.", "check_against_measurements": {"summary": "Against measurements on dense films and bulk glasses of oxides and oxynitrides, this method's mean error, and its root-mean-square error in a change, were: density 1% low and 5% (45 cases); Young's modulus 18% low and 21% (29 cases); index 1% high and 3% (34 cases); dielectric constant κ 3% low and 37% (76 cases); Tauc gap 13% low and 23% (31 cases, and 1 with no value). Over amorphous materials of all sorts, they were 1% high and 2% for 50 bond lengths, and 1% high and 13% for 53 coordination numbers. No formation energy or thermal conductivity was compared.", "properties": {"density": {"bar": "met", "least_change_taken_as_resolved": "12%"}, "Young's modulus": {"bar": "missed, with an error in a change of 21% (23% among films), against a bar of 11% and 64% for predicting no change", "least_change_taken_as_resolved": "26%"}, "refractive index": {"bar": "missed, with an error in a change of 4.1% among films, against a bar of 3.5% and 19% for predicting no change", "least_change_taken_as_resolved": "7%"}, "dielectric constant κ": {"bar": "missed, with an error in a change of 37% (45% among films), against a bar of 15% and 90% for predicting no change", "least_change_taken_as_resolved": "45%"}, "Tauc gap": {"bar": "missed, with an error in a change of 23%, against a bar of 9% and 39% for predicting no change", "least_change_taken_as_resolved": "26%"}, "mean bond length": {"bar": "missed, with an error in a change of 2.7% among films, against a bar of 2% and 22% for predicting no change", "least_change_taken_as_resolved": "4%"}, "mean coordination number": {"bar": "missed, with an error in a change of 13% (15% among films), against a bar of 10% and 69% for predicting no change", "least_change_taken_as_resolved": "17%"}}}, "density_g_per_cm3": {"mean": 3.124, "standard_error": 0.027, "cells": 6}, "youngs_modulus_gpa": {"mean": 110.552, "standard_error": 3.847, "cells": 6}, "refractive_index": {"mean": 1.709, "standard_error": 0.009, "cells": 4}, "static_dielectric_constant": {"mean": 8.203, "standard_error": 0.424, "cells": 4}, "tauc_gap_ev": {"mean": 4.874, "standard_error": 0.252, "cells": 4}, "mean_coordination": {"mean": 4.496, "standard_error": 0.025, "cells": 6}, "mean_bond_length_angstrom": {"mean": 1.867, "standard_error": 0.006, "cells": 6}, "formation_energy_ev_per_atom": {"mean": -2.777, "standard_error": 0.01, "cells": 6}, "reuss_lower_bound_on_youngs_modulus_gpa": 103.512, "neighbours": {"Mg": {"N": {"number": 0.53, "median_distance_angstrom": 2.168}, "O": {"number": 4.318, "median_distance_angstrom": 2.035}}, "N": {"Mg": {"number": 0.625, "median_distance_angstrom": 2.168}, "Si": {"number": 2.286, "median_distance_angstrom": 1.708}, "Y": {"number": 0.143, "median_distance_angstrom": 2.511}, "Zr": {"number": 0.339, "median_distance_angstrom": 2.194}}, "O": {"Mg": {"number": 0.902, "median_distance_angstrom": 2.035}, "Si": {"number": 1.354, "median_distance_angstrom": 1.634}, "Y": {"number": 0.209, "median_distance_angstrom": 2.286}, "Zr": {"number": 0.291, "median_distance_angstrom": 2.112}}, "Si": {"N": {"number": 0.921, "median_distance_angstrom": 1.708}, "O": {"number": 3.079, "median_distance_angstrom": 1.634}}, "Y": {"N": {"number": 0.667, "median_distance_angstrom": 2.511}, "O": {"number": 5.5, "median_distance_angstrom": 2.286}}, "Zr": {"N": {"number": 1.0, "median_distance_angstrom": 2.194}, "O": {"number": 4.842, "median_distance_angstrom": 2.112}}}, "spectrum": {"note": "Near and below the gap it includes the defect states that so fast a quench leaves.", "photon_energy_ev": [3.9, 4.4, 4.9, 5.4, 5.9, 6.4, 6.9, 7.4, 7.9], "epsilon_2": [0.0, 0.0, 0.019, 0.085, 0.276, 0.524, 0.741, 1.055, 1.453]}, "notes_on_the_results": {"remarks": ["HSE06's highest filled and lowest empty levels at Γ, which may be a defect's, lie 4.96, 5.22, 4.92, 4.72 eV apart in the cells. It puts the six levels on each side of the gap 1.08 eV further apart, on average, than r²SCAN does.", "Tauc's line is fitted to the cells' mean r²SCAN spectrum of independent electrons, raised by that much, where α is 30,000 to 200,000 cm⁻¹. α first reaches 10,000 cm⁻¹ at 5.35 eV and 100,000 cm⁻¹ at 6.75 eV.", "The cells' own indices are 1.691, 1.706, 1.708, 1.732, and those cells' mean density is 3.101 g/cm³."]}, "run_times": ["melt and quench on the learned potential PET-MAD-S 1.6 (with VASP's single points, to correct its pressure), 6 runs (98 to 103 atoms): 5,332 to 7,628 s each on 4 vCPUs (AMD EPYC).", "r²SCAN+rVV10 relaxation in VASP, 6 runs (98 to 103 atoms): 215 to 417 s each on 16 vCPUs (AMD EPYC, Intel Xeon).", "r²SCAN response to a field in VASP, 4 runs (98 to 103 atoms): 1,210 to 3,210 s each on 16 vCPUs (AMD EPYC).", "r²SCAN+rVV10 force constants in VASP, 4 runs (98 to 103 atoms): 590 to 845 s each on 16 vCPUs (AMD EPYC, Intel Xeon).", "r²SCAN+rVV10 elastic constants in VASP, 6 runs (98 to 103 atoms): 575 to 919 s each on 16 vCPUs (AMD EPYC).", "HSE06 levels in VASP, 4 runs (98 to 103 atoms): 138 to 274 s each on 16 vCPUs (AMD EPYC, Intel Xeon).", "r²SCAN optical spectrum in VASP, 4 runs (98 to 103 atoms): 423 to 768 s each on 16 vCPUs (AMD EPYC, Intel Xeon).", "r²SCAN response to a field in VASP (again, by damped steps, as the Born charges had missed their sum rule) (103 atoms): 2,759 s on 16 vCPUs (AMD EPYC)."]}